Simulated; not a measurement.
{"formula": "Hf5Si3N", "space_group": "P6_3/mcm", "property": "surface energy and work function", "of": {"face": "(0 0 0 1)", "terminations": ["2 Hf (out of Hf2N), with Hf3Si3 at 1.38 Å beneath it as cut", "N (out of Hf2N), with Hf3Si3 at 1.38 Å beneath it as cut"]}, "method": {"name": "r²SCAN on a slab", "program": "dft", "known_error": "In our r²SCAN tests, work functions were 0.2 eV too low on average and up to 0.7 (37 faces of 16 crystals), and five elements' mean surface energies within 21% of measurement; compounds' are untested."}, "notes": ["The surface stress is rough: in our test on one face of a metal, it went from 0.8 to 1.9 N/m with the mesh and the thickness.", "The cut shares one plane's atoms unevenly between the two sides, and a face that ends in a whole plane can have very different values.", "The cut breaks 26.6 Hf–Hf (2.76 to 3.35 Å), 22.8 Hf–Si (2.74 to 3.06 Å) and 5.7 Hf–N (2.30 Å) bonds per nm², for the two new faces together.", "The slab's two sides differ, so its energy and stress are their means, and any pair of numbers is in the order of the terminations.", "The slab is bare and stoichiometric. A learned potential (PET-OMat) chose its cut and starting positions, from which r²SCAN relaxed it, with its middle held. A reconstruction may have been missed, and no other thickness was tried.", "The values leave out spin–orbit coupling."], "structure": {"cell": {"a": 7.799, "c": 5.526}, "sites": [["Hf", "4d", "1/3", "2/3", 0], ["Hf", "6g", 0.2352, 0, 0.25], ["Si", "6g", 0.5948, 0, 0.25], ["N", "2b", 0, 0, 0]], "relaxed_in": "r²SCAN", "starting_structure": "a calculated one from the Materials Project", "slab": {"atoms": 36, "thickness_A": 11.1, "surface_cell": {"a": 7.8, "b": 7.8, "gamma": 120.0}}}, "values": {"mean_surface_energy_J_per_m2": 2.25, "work_function_eV": [2.85, 4.4], "mean_tensile_surface_stress_averaged_over_directions_N_per_m": 1.5, "outer_atoms_move_out_from_slab_middle_A": [{"Hf": 0.04}, {"N": -0.27}]}, "ground_state": {"method": "r²SCAN", "program": "dft", "energy_above_hull_meV_per_atom": 0, "magnetic_order": "none"}, "notes_on_the_results": {"notes": ["Another cut of this face gives 2.23 J/m², as the mean of its two sides.", "Another cut of this face gives 2.21 J/m²."]}, "run_times": {"this_property": ["The learned potential PET-OMat, first guess at the structure, which DFT may not use (18 atoms): 9 s on 4 vCPUs (AMD EPYC).", "The learned potential PET-OMat, screening and relaxations of candidate slabs, 3 runs (at most 112 atoms): from 2.2 min (1 face) to 4.4 min (12 faces) on 16 vCPUs (AMD EPYC), summing to 8.8 min.", "r²SCAN relaxation in a fixed cell (90 atoms, 12 k-points, cell with vacuum, 9 steps): 12 s on one H100 GPU.", "r²SCAN relaxation in a fixed cell, 4 runs (cell with vacuum): from 30 s (36 atoms, 25 k-points, 6 steps) to 2.7 min (72 atoms, 15 k-points, 7 steps) on 16 vCPUs (AMD EPYC), summing to 4.4 min.", "r²SCAN single point, 4 runs: from 39 s (36 atoms, 49 k-points, cell with vacuum) to 3.6 min (72 atoms, 28 k-points, cell with vacuum) on 16 vCPUs, summing to 7.4 min.", "r²SCAN single point (18 atoms, 696 k-points): 8 s on one H100 GPU.", "r²SCAN single point, 4 runs: from 38 s (18 atoms, 588 k-points) to 2.7 min (36 atoms, 70 k-points, cell with vacuum) on 4 vCPUs, summing to 7.8 min.", "Together these used 6.0 vCPU-hours and 20 s of an H100.", "These runs were for 5 cuts of its faces together."]}}